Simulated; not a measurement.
{"formula": "NaW2O5(AsO4)", "space_group": "P2_12_12_1", "property": "point defect", "of": {"defect": "Pm on Na's site"}, "method": {"name": "r²SCAN supercell at one k-point, searched from several starting structures in PBEsol, corrected for its size, and set against HSE06's band edges, with the 4f electrons of Pm held in the core, as many as Pm³⁺ has", "program": "VASP 6.6.1, with our DFT code for the band edges and the permittivity, and pydefect 0.10.1 for the correction", "known_error": "This sort of defect wasn't checked systematically, but donors' levels deeper than 0.1 eV were 0.4 eV from measured ones on average, and anion vacancies' 0.6 eV; any level at which the 4f shell of Pm gains or loses an electron is missing, and so is any charge that needs one; formation energies were 0.5 eV off for Schottky and Frenkel pairs, nearly all in halides, and a like calculation of neutral oxygen vacancies was 0.8 eV off."}, "notes": ["Charges from +2 to 0 were calculated, in a supercell of 104 atoms whose images lie 9.8 Å apart. There, at one mean-value k-point, away from Γ, VASP relaxed ten defect structures with PBEsol, and then, with r²SCAN, the best at each charge that the defect held. A relaxation stops, often at its first step in the second functional, once it is predicted to gain under 4 meV more in the first or 8 meV in the second, and that gain is counted. One that runs out of steps may have up to 50 meV left. The size correction (after Kumagai and Oba) uses a static permittivity of 14 to 114 by axis.", "The 4f electrons of Pm are held in the core, so any band edge, level or trapping that they would bring is left out.", "Only the nearest neighbours are listed, so longer bonds may be left out. In such a compound of W, HSE06's gap may be too wide as well as too narrow, and the levels' depths err with it. The edges' error also passes into the formation energies of charged states, and of those with a shallow or localised carrier.", "The remaining notes are on the crystal's structure and ground state.", "The gap in r²SCAN is typically 20 to 30% too narrow, by our tests."], "caution": "Some of these results are doubtful; see the notes after them.", "values": {"host_band_gap_eV": 3.22, "stable_charges": [2, 1], "further_charges_may_be_stable": true, "transition_levels": [{"charges": "+2/+1", "above_valence_band_eV": null, "below_conduction_band_eV": null}], "formation_energy_with_fermi_level_at_valence_band_top_eV": {"+2": -4.35, "+1": null}, "formation_energy_with_fermi_level_in_mid_gap_eV": -1.13, "growth_for_these_energies": {"favours_the_defect": "most", "chemical_potentials_from_elements_at_0_K_eV": {"Pm": -8.87, "Na": -2.96}, "in_equilibrium_with": ["solid WO₃ from the Materials Project", "solid As₂O₃ from the Materials Project", "solid PmAsO₄ (structure by analogy)", "solid Na₂W₄O₁₃ from the Materials Project"]}, "unpaired_electrons_outside_4f_shells": {"+2": 0, "+1": 1}}, "structure": {"cell": {"a": 4.91, "b": 8.693, "c": 16.613}, "sites": [["Na", "4a", 0.18, 0.0179, 0.3908], ["W", "4a", 0.1116, 0.1091, 0.6547], ["W", "4a", 0.1389, 0.6178, 0.4567], ["As", "4a", 0.1308, 0.2292, 0.2293], ["O", "4a", 0.0131, 0.2709, 0.1381], ["O", "4a", 0.048, 0.7514, 0.8991], ["O", "4a", 0.1048, 0.649, 0.7457], ["O", "4a", 0.1048, 0.7521, 0.1965], ["O", "4a", 0.1295, 0.4466, 0.8708], ["O", "4a", 0.1356, 0.9726, 0.0822], ["O", "4a", 0.1542, 0.2028, 0.9781], ["O", "4a", 0.2195, 0.4987, 0.0285], ["O", "4a", 0.2206, 0.0453, 0.2437]], "relaxed_in": "r²SCAN", "starting_structure": "a calculated one from the Materials Project"}, "ground_state": {"method": "r²SCAN", "program": "our DFT code", "energy_above_hull_meV_per_atom": 0, "magnetic_order": "none"}, "notes_on_the_results": {"notes": ["Aligned by the mean electrostatic potential, HSE06's valence-band top lies 0.69 eV below r²SCAN's, and its conduction-band bottom 0.34 eV above r²SCAN's, whose gap is 2.19 eV with the supercell's settings. These values leave out spin–orbit coupling, which narrows the ground state's gap by 0.02 eV. Unless it is said below, a deep level stays put while those edges move, so its depth changes by that edge's shift.", "It isn't known whether the defect can turn negative.", "At a charge of +2, it has 7 O at 2.36 to 2.92 Å, where Na had 6 O at 2.38 to 2.86 Å, and lies 0.3 Å off the site. At a charge of +1 the defect has the localised electron. 25% of its orbital is on one W, with 50% in all on five more W, up to 4.9 Å away. The first W's 6 bonds to O, of 1.77 to 2.09 Å, change by between −0.06 and +0.07 Å.", "The following capture's numbers are only for information, and aren't settled, since the energy of one of its two charges isn't. At a charge of +1 the defect can capture a hole from the valence-band top, which frees 2.98 eV. The atoms then move, by 2.3 amu^½ Å in mass-weighted distance, and give 0.90 eV to phonons, so the emission peaks at 2.08 eV. Of that relaxation, 0.42 eV is the correction for the cell's size, mostly for the ions' polarisation beyond it. The motion and its forces are only those within the cell. By the forces that set off that motion, the phonons' mean energy is 77 meV, and so the Huang–Rhys factor is 12. That makes the band 0.62 eV wide at half its height in the cold, and 0.65 eV at 300 K. The two states' parabolas cross 1.2 eV up, which is the classical barrier to capture without light. Any error in HSE06's gap passes into these energies.", "These further numbers aren't settled. A state at a charge of 0 isn't counted, since this method can't put a further, loosely held electron on the same footing as the trapped first one. If it is counted, then by r²SCAN's own states, at +2, +1 and 0, without the trapped one, (+1/0) lies 0.17 eV inside the conduction band. A carrier in a wide orbital is counted from its band edge there, and moves with it from r²SCAN to HSE06. The energy of so spread an electron depends on the cell. At its one k-point, the perfect crystal's lowest empty level lies 0.13 eV above the conduction-band bottom.", "At a charge of +1 the electron is loosely trapped. In our tests such ones came out up to 1.1 eV deeper than in HSE06, so that charge's energy and levels aren't settled. Whether a charge more negative than +1 is stable isn't known, since that turns on an energy that this method can't give.", "These numbers aren't settled, and are only for information. With the Fermi level at the valence-band top, the formation energy came out at −1.37 eV at a charge of +1 and 1.83 eV or less at 0. A bound isn't a run's energy, but that of the next charge with a weakly bound carrier added. A localised carrier's energy is from an orbital of the distorted cell without it, and moves with its band edge from r²SCAN to HSE06. Counted from the valence-band top, the runs put the level (+2/+1) at 2.98 eV.", "O₂ is taken as no richer than at 1000 K and 1 bar, and all else is at 0 K. With the Fermi level less than 2.18 eV above the valence-band top its energy is below zero, so it would form until it had pushed the Fermi level back."]}, "run_times": {"this_property": ["Our DFT code, r²SCAN single point (52 atoms, 12 k-points): 44 s on 4 vCPUs (AMD EPYC).", "Our DFT code, HSE06 single point (52 atoms, 18 k-points): 5.4 min on 32 vCPUs (AMD EPYC).", "Our DFT code, r²SCAN single point with band energies (52 atoms, 30 k-points, bands at 4 k-points): 25 s on 16 vCPUs (AMD EPYC).", "Our DFT code, r²SCAN DFPT Γ-point phonons, permittivity and Born charges with their ground state (52 atoms, 30 k-points, further k-points of its own for the field's response): 9.4 min on 16 vCPUs (AMD EPYC).", "pydefect, finite-size charge corrections, 11 runs: 2 to 4 s each on 4 vCPUs, summing to 34 s.", "Its runs, timed or not, include those on the perfect crystal, and any on an element, but not those behind its hull of competing phases."]}}